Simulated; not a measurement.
{"formula": "LaInGeS4", "space_group": "P2_1", "property": "refractive index and optical absorption", "method": {"name": "r²SCAN+rVV10 by independent particles, moved to HSE06's gap, without excitons, local fields, phonons or spin–orbit coupling", "program": "dft", "known_error": "In our tests on 54 crystals with direct gaps over 1.2 eV, it missed the refractive index measured below the gap by 3% on average, while Abbe numbers were about a quarter too high, and absorption near the edge was often only half the measured."}, "notes": ["r²SCAN+rVV10 misplaces the f levels of La, so the transitions from or to them are unreliable.", "The onsets share the error of HSE06's gap. In our tests on 150 semiconductors to which it gave 1 to 4 eV, HSE06 missed the measured gap by 0.3 eV on average, and was up to about 1 eV too narrow in ionic ones.", "Coordinates of k are in the reciprocal axes of the conventional cell.", "The remaining notes are on the crystal's structure and ground state.", "The gap in r²SCAN+rVV10 is typically 20 to 30% too narrow, by our tests."], "caution": "The crystal's structure or ground state is in some doubt; see the notes after the results.", "structure": {"cell": {"a": 6.658, "b": 6.712, "c": 8.517, "beta": 107.42}, "sites": [["La", "2a", 0.2355, 0, 0.0554], ["In", "2a", 0.2801, 0.0933, 0.5676], ["Ge", "2a", 0.2111, 0.5316, 0.8064], ["S", "2a", 0.0244, 0.2744, 0.2364], ["S", "2a", 0.0147, 0.2599, 0.7778], ["S", "2a", 0.4046, 0.5675, 0.0688], ["S", "2a", 0.4103, 0.5181, 0.6423]], "relaxed_in": "r²SCAN+rVV10", "starting_structure": "a calculated one from the Open Quantum Materials Database"}, "values": {"refractive_index_at_long_wavelengths": 2.56, "electronic_permittivity": 6.55, "refractive_index_at_589_nm": 2.78, "refractive_index_at_589_nm_by_polarisation": {"along b": 2.66, "at 32° from a": 2.73, "at 14° from c": 2.94}, "birefringence_at_long_wavelengths": 0.171, "birefringence_at_589_nm": 0.275, "abbe_number": null, "onset_of_direct_absorption_at_1_per_μm_eV": 2.65, "onset_above_band_gap_eV": 0.48, "onset_of_direct_absorption_at_10_per_μm_eV": 2.96, "direct_absorption_at_589_nm_per_μm": 0, "efficiency_of_an_ideal_solar_cell_0.5_μm_thick_by_direct_absorption_percent": 9.1}, "ground_state": {"method": "r²SCAN+rVV10", "program": "dft", "energy_above_hull_meV_per_atom": 126, "magnetic_order": "none"}, "notes_on_the_results": {"notes": ["Every transition is moved up by 0.49 eV, which makes the least direct gap 2.36 eV, as in HSE06. The band gap in HSE06 is 2.17 eV, and without phonons nothing is absorbed between the two.", "The transition across r²SCAN+rVV10's least direct gap, at the zone-boundary point k = (0, 0, 0.5), is forbidden or nearly so: its Kane energy 2|p|²/m is under 0.01 eV. The first transition at that point whose mean Kane energy is 1 eV or more lies 0.57 eV higher.", "Some polarisation reaches 1 per μm at 2.43 eV, and at 2.95 eV all of them do, a spread of 0.52 eV. The first polarisation lies at 38° from c and the last along b, 90° apart.", "Up to 9 eV, the mean ε₂, smoothed by 0.1 eV, has a peak of 10 at 4.9 eV.", "The mean index rises by 0.2340 from 656 to 486 nm, for an Abbe number of 7.6, which doesn't count, since the crystal absorbs at or near those wavelengths.", "Sunlight (AM1.5G) offers 11.2 mA/cm² above the band gap of 2.17 eV, of which a film 500 nm thick on a mirror, with no reflection at its front, absorbs 5.4 by direct transitions. With only the radiative loss of a perfect absorber with that gap, a film's efficiency would be 9.1%.", "The remaining notes are on the crystal's structure and ground state.", "The crystal's relaxation moved far from the starting structure."]}, "run_times": {"this_property": ["HSE06 single point with band energies (14 atoms, 24 k-points, bands at 6 k-points): 24 s on 16 vCPUs (AMD EPYC).", "r²SCAN+rVV10 single point with independent-particle optics (14 atoms, 54 k-points, 152 bands, k·p interpolation between the k-points): 96 s on 4 vCPUs (AMD EPYC).", "r²SCAN+rVV10 single point with independent-particle optics (14 atoms, 54 k-points, 1 k-point for the optics, 50 empty bands): 52 s on 4 vCPUs (AMD EPYC).", "Together these used 16 vCPU-minutes."]}}